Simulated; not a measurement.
{"formula": "CaCuSb", "space_group": "P6_3/mmc", "property": "electron–phonon coupling and superconductivity", "method": {"name": "An attempt at harmonic phonons and their coupling to the electrons by linear response in r²SCAN, without spin–orbit coupling, and then at the isotropic Eliashberg equations, with an assumed μ* of 0.13, the conventional value (arXiv:cond-mat/9604124), which we take at the phonons' root mean square energy", "program": "dft"}, "notes": ["The DFT code relaxed the crystal again in r²SCAN, where its volume is the same. Linear response gave its harmonic phonons and their coupling to the electrons, on a mesh that stands for a supercell 13 Å wide. The electrons' smearing of 0.4 eV, with which the phonons were calculated, can hide a weak charge-density wave. For the sums over the Fermi surface, the phonons and their coupling were interpolated onto a much denser mesh."], "caution": "Some of these results are doubtful; see the notes after them.", "values": {"electron_phonon_coupling_lambda": null, "superconducting_temperature_K": null}, "structure": {"cell": {"a": 4.432, "c": 8.241}, "sites": [["Ca", "2a", 0, 0, 0], ["Cu", "2c", "1/3", "2/3", 0.25], ["Sb", "2d", "1/3", "2/3", 0.75]], "relaxed_in": "r²SCAN", "starting_structure": "a measured one from the Crystallography Open Database"}, "ground_state": {"method": "r²SCAN", "program": "dft", "energy_above_hull_meV_per_atom": 0, "magnetic_order": "none"}, "notes_on_the_results": {"notes": ["No value is given. It is a semimetal or a poor metal, with a plasma energy of 0.2 eV in r²SCAN, whose few carriers depend too much on the functional and the mesh.", "The run's numbers follow all the same. They may be far off.", "Coupling: λ = 0.05, with 0.01 states per eV per atom at r²SCAN's Fermi level. The density of states is averaged over much less than 0.1 eV, and a mean over that range differs from it. The phonons that couple have a logarithmic mean of 12.0 meV and a root mean square of 16.5 meV, so λ⟨ω²⟩ = 14 meV². That product goes inversely as the mass of the atoms that move, so it weighs light atoms most, and compares the strength of scattering only between crystals of like masses. The highest phonon is 27.9 meV.", "Phonons under 9.5 meV give half of λ. By wavevector, under 1% of the zone gives half. The three lowest of the 18 branches give 41%. By the atoms that move, Ca gives 0.00, Cu gives 0.02 and Sb gives 0.02.", "Transition: the isotropic Eliashberg equations give none down to 0.1 K with an assumed repulsion of μ* = 0.13, or even 0.10.", "The coupling makes the electrons 1 + λ = 1.05 times as heavy, and with that their heat capacity over the temperature is γ = 0.08 mJ/(mol K²) per formula unit. The bands alone give a plasma energy of E = 0.2 eV and a Fermi speed of v = 0.17 × 10⁶ m/s, in the mean over directions. With no isotropic transition, no gap, penetration depth or coherence length is given.", "With an eighth of the points on the mesh for the Fermi surface, λ comes out 32% higher. That is usually mostly the coarser mesh's own error, and no error bar. The density of states on the mesh for the Fermi surface is 924% above the converged one, so λ is probably about as much too high. The figure that is given for the states at the Fermi level is the converged one, and not the mesh's. The phonons' own mesh wasn't refined. At q = (0.5, 0, 0) and q = (0.5, 0, 0.5) in the reciprocal axes of the cell that is given, where a distortion would double the primitive cell, the phonons are merely interpolated, so an instability there could be missed.", "The remaining notes are on the crystal's structure and ground state.", "The ground state's bands, in r²SCAN, touch or overlap only slightly, and that functional can close a real gap.", "Spin–orbit coupling takes the ground state's density of states at the Fermi level from 0.02 to 0.06 per eV per atom."], "on_the_method": {"known_error": "In our tests on 39 superconductors it gave 0.3 to 5.5 times the measured transition temperature, and typically 1.3 times, on 20 its λ was typically 1.5 times the value inferred from experiment, and a few metals that hardly superconduct, or don't, got transitions of up to 12 K. Those runs had passed the checks that this one failed."}}, "run_times": {"this_property": ["r²SCAN single point, 2 runs (6 atoms): 7 s (75 k-points) and 14 s (726 k-points) on 4 vCPUs (AMD EPYC).", "r²SCAN relaxation (6 atoms, 405 k-points, 2 steps): 14 s on 4 vCPUs (AMD EPYC).", "r²SCAN DFPT electron–phonon coupling with its ground state, Boltzmann resistivity and Eliashberg equations (6 atoms, 486 k-points, 18-point q-mesh, 3,888-point fine k- and q-mesh): 15 min on 60 vCPUs (AMD EPYC).", "Together these used 15 vCPU-hours."]}}